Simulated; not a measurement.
{"formula": "La2Ga6Al", "space_group": "P-3m1", "property": "relaxed structure and formation energy", "method": {"name": "r²SCAN", "program": "dft", "known_error": "On alloys and other crystals with few anions or none in our tests, it missed measured formation enthalpies by 0.05 eV per atom and volumes by 1.5% on average. Its competing phases and elements may have used any of our builds. Put on one zero, their energies agreed within 0.13 meV per atom in nine of ten, but about one magnetic run in fifty ended in another state."}, "notes": ["A learned potential took the relaxation's first steps, and DFT finished it. No distortion of lower symmetry was looked for, except any that an order of spins or orbitals brings, so the crystal may be unstable against one.", "The hull is built from a list of measured and predicted phases of these elements, in the same method. Most of those were relaxed by a learned potential and then loosely by DFT, which in a few left the potential's cell as it was.", "The states at the Fermi level are averaged over about 0.1 eV.", "The formation energy is relative to double hcp La, α-Ga and fcc Al.", "Our list of phases has no other structure of this formula, so none was compared."], "values": {"formation_energy_eV_per_atom": -0.577, "energy_above_hull_meV_per_atom": 34, "cohesive_energy_eV_per_atom": 3.74, "band_gap_eV": 0.0, "states_at_fermi_level_per_eV_per_atom": 0.27, "unenhanced_sommerfeld_coefficient_mJ_per_K2_per_mol_of_atoms": 0.63, "density_g_per_cm3": 6.5, "volume_Å3_per_atom": 20.52, "magnetic_order": "none", "dimensions_of_bonding": 3, "is_polar": false, "nearest_neighbours_Å": {"Ga–Ga": 2.64, "Ga–Al": 2.69, "La–Ga": 3.23}, "neighbours": {"La": "12 Ga (6 at 3.23, 3 at 3.27 and 3 at 3.36 Å), 3 Al at 3.63 Å and 3 La at 3.93 Å", "Ga": "6 Ga (2 at 2.64, 2 at 2.86 and 2 at 3.23 Å), 1 Al at 2.69 Å and 4 La (2 at 3.23, 1 at 3.27 and 1 at 3.36 Å)", "Al": "6 Ga at 2.69 Å and 6 La at 3.63 Å [icosahedron]"}, "lowest_mixture_of_other_formulas": [{"formula": "LaGa3", "space_group": "C2/m", "share_of_atoms": 0.593, "formation_energy_eV_per_atom": -0.682, "structure_is_by_analogy": true}, {"formula": "LaGa2Al2", "space_group": "I4/mmm", "share_of_atoms": 0.278, "formation_energy_eV_per_atom": -0.551, "structure_is_from": "the Materials Project"}, {"formula": "LaGa6", "space_group": "C2/m", "share_of_atoms": 0.13, "formation_energy_eV_per_atom": -0.419, "structure_is_from": "our own calculations"}], "energy_above_that_mixture_meV_per_atom": 34}, "structure": {"cell": {"a": 6.091, "c": 5.747}, "sites": [["La", "2d", "1/3", "2/3", 0.1534], ["Ga", "6i", 0.177, 0.823, 0.6621], ["Al", "1a", 0, 0, 0]], "relaxed_in": "r²SCAN", "before_relaxation": {"source": "a calculated one from the Alexandria database", "space_group": "P-3m1", "cell": {"a": 6.113, "c": 5.802}, "sites": [["La", "2d", "1/3", "2/3", 0.1536], ["Ga", "6i", 0.1774, 0.8226, 0.6643], ["Al", "1a", 0, 0, 0]]}}, "notes_on_the_results": {"notes": ["The relaxed crystal is itself among the listed phases, one from Alexandria.", "No lower state came from starting with parallel or opposed spins."]}, "run_times": {"relaxation_and_ground_state": ["The learned potential PET-MAD, first guess at the structure, which DFT may not use (9 atoms): 10 s on 4 vCPUs (AMD EPYC).", "r²SCAN single point, 7 runs (9 atoms): from 9 s (6×6×6 k-mesh, light settings) to 16 s (180 k-points, spin-polarised, light settings) on 4 vCPUs (AMD EPYC), summing to 84 s.", "r²SCAN single point, 4 runs (18 atoms, spin-polarised, light settings): from 8 s (108 k-points) to 13 s (90 k-points) on 16 vCPUs (AMD EPYC), summing to 42 s.", "r²SCAN relaxation (9 atoms, 243 k-points, 5 steps): 9 s on 16 vCPUs (AMD EPYC).", "r²SCAN single point with band energies (9 atoms, 336 k-points, bands at 188 k-points): 11 s on 16 vCPUs (AMD EPYC).", "Together these used 23 vCPU-minutes."]}}